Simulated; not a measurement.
{"formula": "Cu3ZnW4O16", "space_group": "P1", "property": "relaxed structure and formation energy", "method": {"name": "r²SCAN", "program": "dft", "known_error": "On oxides and halides in our tests, it missed measured formation enthalpies by 0.07 eV per atom and volumes by 1% on average. Its competing phases and elements may have used any of our builds. Put on one zero, their energies agreed within 0.13 meV per atom in nine of ten, but about one magnetic run in fifty ended in another state."}, "notes": ["A learned potential took the relaxation's first steps, and DFT finished it. No distortion of lower symmetry was looked for, except any that an order of spins or orbitals brings, so the crystal may be unstable against one.", "The values with spin–orbit coupling rest on a further run, with no atom moved and the spins started along c. All the others leave it out.", "The hull is built from a list of measured and predicted phases of these elements, in the same method. Most of those were relaxed by a learned potential and then loosely by DFT, which in a few left the potential's cell as it was.", "In our tests the cohesive energies of 22 transition metals missed by 0.4 eV per atom on average, and a compound carries its elements' errors in proportion.", "A label such as Cu1 counts that element's sites, in the structure's order.", "The formation energy is relative to fcc Cu, hcp Zn, bcc W and O₂ molecules.", "Our list of phases has no other structure of this formula, so none was compared.", "The relaxed crystal is itself among the listed phases, one from the Materials Project.", "r²SCAN can choose the wrong magnetic order, or give one to a crystal that really has none."], "caution": "Some of these results are doubtful; see the notes after them.", "values": {"formation_energy_eV_per_atom": -1.877, "energy_above_hull_meV_per_atom": 7, "cohesive_energy_eV_per_atom": 5.65, "band_gap_eV": 1.08, "density_g_per_cm3": 7.8, "volume_Å3_per_atom": 11.07, "magnetic_order": "antiferromagnetic", "kind_of_order_is_decided_in_this_method": true, "net_moment_μB_per_formula_unit": 0.0, "formation_energy_with_spin_orbit_eV_per_atom": -1.868, "band_gap_with_spin_orbit_eV": 1.08, "dimensions_of_bonding": 3, "is_polar": true, "nearest_neighbours_Å": {"W–O": 1.76, "Cu–O": 1.94, "Zn–O": 2.0}, "neighbours": {"Cu1, Cu2 and Cu3": "6 O (4 at 1.94 to 2.01 and 2 at 2.34 to 2.47 Å) [CuO₆ octahedron, uneven bonds, angles 79 to 101°]", "Zn": "6 O (5 at 2.00 to 2.12 and 1 at 2.56 Å) [ZnO₆ octahedron, uneven bonds, angles 74 to 108°; 1 more O at 2.95 Å]", "W1, W2, W3 and W4": "6 O at 1.76 to 2.22 Å [WO₆ octahedron, uneven bonds, angles 74 to 104°]", "O1 and O16": "1 W at 1.84 to 1.86 Å and 2 Cu at 1.97 to 2.00 Å", "O2 and O15": "1 W at 1.83 Å, 1 Cu at 1.97 to 2.01 Å and 1 Zn at 2.03 to 2.12 Å", "O3": "1 W at 1.78 Å, 1 Cu at 1.95 Å (W–O–Cu 135°) and 1 Zn at 2.56 Å", "O4 and O14": "1 W at 1.77 to 1.78 Å and 2 Cu (1 at 1.94 and 1 at 2.45 to 2.47 Å)", "O5, O8 and O9": "2 W (1 at 1.81 to 1.83 and 1 at 2.16 to 2.22 Å) and 1 Cu at 2.34 to 2.39 Å", "O6, O10 and O12": "1 Cu at 1.95 to 1.96 Å and 2 W at 1.97 to 2.08 Å", "O7": "2 W at 1.95 and 2.05 Å and 1 Zn at 2.03 Å", "O11": "2 W at 1.87 and 2.22 Å and 1 Zn at 2.05 Å", "O13": "1 W at 1.76 Å, 1 Zn at 2.00 Å (W–O–Zn 130°) and 1 Cu at 2.38 Å"}, "shortest_distances_of_other_pairs_Å": {"Cu–Cu": 2.98, "Cu–Zn": 3.07, "W–W": 3.17, "Zn–W": 3.4, "Cu–W": 3.44}, "lowest_mixture_of_other_formulas": [{"formula": "WO3", "space_group": "Pbcn", "share_of_atoms": 0.5, "formation_energy_eV_per_atom": -2.313, "structure_is_from": "the Materials Project"}, {"formula": "CuO", "space_group": "C2/c", "share_of_atoms": 0.25, "formation_energy_eV_per_atom": -0.771, "structure_is_from": "the Materials Project"}, {"formula": "ZnWO4", "space_group": "P2/c", "share_of_atoms": 0.25, "formation_energy_eV_per_atom": -2.141, "structure_is_from": "the Materials Project"}], "energy_above_that_mixture_meV_per_atom": 7}, "structure": {"cell": {"a": 4.697, "b": 4.877, "c": 11.68, "alpha": 88.34, "beta": 83.64, "gamma": 87.63}, "sites": [["Cu", "1a", 0, 0, 0], ["Cu", "1a", 0.0041, 0.4908, 0.8417], ["Cu", "1a", 0.9867, 0.9935, 0.5019], ["Zn", "1a", 0.9829, 0.4792, 0.3288], ["W", "1a", 0.47, 0.4955, 0.5837], ["W", "1a", 0.4933, 0.5085, 0.0843], ["W", "1a", 0.5155, 0.9894, 0.7581], ["W", "1a", 0.512, -0.0034, 0.2609], ["O", "1a", 0.2338, 0.1486, 0.8623], ["O", "1a", 0.2319, 0.145, 0.3643], ["O", "1a", 0.2355, 0.664, 0.4923], ["O", "1a", 0.2566, 0.6777, 0.995], ["O", "1a", 0.2733, 0.1885, 0.6268], ["O", "1a", 0.279, 0.6717, 0.7306], ["O", "1a", 0.2887, 0.6858, 0.2293], ["O", "1a", 0.2923, 0.2024, 0.1276], ["O", "1a", 0.7112, 0.2966, 0.7184], ["O", "1a", 0.7045, 0.8136, 0.6119], ["O", "1a", 0.7223, 0.3092, 0.2225], ["O", "1a", 0.7252, 0.822, 0.1136], ["O", "1a", 0.7442, 0.8271, 0.3512], ["O", "1a", 0.7503, 0.8153, 0.8476], ["O", "1a", 0.7537, 0.3349, 0.4844], ["O", "1a", 0.7716, 0.3439, 0.9823]], "relaxed_in": "r²SCAN", "before_relaxation": {"source": "a calculated one from the Materials Project", "space_group": "P1", "cell": {"a": 4.767, "b": 5.005, "c": 11.899, "alpha": 87.36, "beta": 83.97, "gamma": 86.48}, "sites": [["Cu", "1a", 0, 0, 0], ["Cu", "1a", 0.0019, 0.5047, 0.8427], ["Cu", "1a", 0.9939, 0.9947, 0.5022], ["Zn", "1a", 0.9832, 0.4853, 0.3312], ["W", "1a", 0.4876, 0.5023, 0.5884], ["W", "1a", 0.5022, 0.5131, 0.0879], ["W", "1a", 0.5039, 0.9984, 0.7568], ["W", "1a", 0.5074, 0.001, 0.2578], ["O", "1a", 0.2298, 0.1584, 0.8645], ["O", "1a", 0.2333, 0.1495, 0.3647], ["O", "1a", 0.243, 0.6702, 0.4955], ["O", "1a", 0.2588, 0.6828, 0.9963], ["O", "1a", 0.2794, 0.1957, 0.6289], ["O", "1a", 0.2795, 0.6827, 0.732], ["O", "1a", 0.2897, 0.6907, 0.23], ["O", "1a", 0.2964, 0.2061, 0.1285], ["O", "1a", 0.7091, 0.3061, 0.7198], ["O", "1a", 0.7103, 0.8191, 0.6133], ["O", "1a", 0.7226, 0.3148, 0.2226], ["O", "1a", 0.727, 0.8256, 0.1135], ["O", "1a", 0.7475, 0.8306, 0.3499], ["O", "1a", 0.7483, 0.8236, 0.8478], ["O", "1a", 0.7618, 0.3383, 0.4856], ["O", "1a", 0.7755, 0.3483, 0.9826]]}}, "notes_on_the_results": {"notes": ["Through their 6 O, Cu1 and Cu2 each share edges with 2 Cu, and corners with 8 W. Through its 6 O, Cu3 shares edges with 2 Zn, and corners with 8 W. Through its 6 O, Zn shares edges with 2 Cu, and corners with 8 W. Through their 6 O, W1 and W2 each share edges with 2 W, and corners with 6 Cu and 2 Zn. Through its 6 O, W3 shares edges with 2 W, and corners with 8 Cu. Through its 6 O, W4 shares edges with 2 W, and corners with 4 Cu and 4 Zn.", "Whether the band gap is direct is left open, since the calculated cell, of 48 atoms, is nearly 4 copies of a smaller one, whose bands it folds together.", "Without a U, the gap in r²SCAN of a compound with moments on an open d shell can be several times too narrow."]}, "run_times": {"relaxation_and_ground_state": ["The learned potential PET-MAD, first guess at the structure, which DFT may not use (24 atoms): 20 s on 4 vCPUs (AMD EPYC).", "r²SCAN single point, 43 runs: from 14 s (24 atoms, 72 k-points, light settings) to 2.5 min (48 atoms, 96 k-points, spin-polarised) on 16 vCPUs, summing to 30 min.", "r²SCAN relaxation, 4 runs (spin-polarised): from 38 s (24 atoms, 72 k-points, 7 steps) to 4.0 min (48 atoms, 96 k-points, 6 steps) on 16 vCPUs (AMD EPYC), summing to 6.0 min.", "r²SCAN single point with band energies, 4 runs (48 atoms, spin-polarised): from 40 s (16 k-points, bands at 11 k-points) to 4.8 min (96 k-points, bands at 107 k-points) on 16 vCPUs, summing to 10 min.", "r²SCAN+SOC single point with band energies (48 atoms, 16 k-points, bands at 11 k-points): 1.9 min on 16 vCPUs (AMD EPYC).", "Together these used 13 vCPU-hours."]}}